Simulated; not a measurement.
{"formula": "NaNb6O15F", "space_group": "Amm2", "property": "electric field gradients and quadrupole couplings", "method": {"name": "r²SCAN", "program": "dft", "known_error": "In our tests on 74 crystals, 83 quadrupole couplings of various elements lay typically 10% from the measured ones, and within 25% four times in five, though small ones can be far off."}, "notes": ["The gradients are for atoms at rest. Vzz is the tensor's principal value of largest size. A coupling is the size of eQVzz/h, for the isotope's tabulated quadrupole moment Q (Stone, IAEA, INDC(NDS)-0833, 2021). A site's number counts its element's sites in the structure's order.", "The remaining notes are on the crystal's structure and ground state.", "The gap in r²SCAN is typically 20 to 30% too narrow, by our tests."], "caution": "Some of these results are doubtful; see the notes after them.", "values": {"sites": {"Na": {"Vzz_1e21_V_per_m2": 0.67, "asymmetry": 0.29, "Vzz_axis": "along b", "isotope": "23Na", "quadrupole_coupling_size_MHz": 1.68, "highest_NQR_line_MHz": 0.85}, "Nb1": {"Vzz_1e21_V_per_m2": 9.79, "asymmetry": 0.82, "isotope": "93Nb", "quadrupole_coupling_size_MHz": 75.7, "highest_NQR_line_MHz": 11.9}, "Nb2": {"Vzz_1e21_V_per_m2": 15.6, "asymmetry": 0.08, "isotope": "93Nb", "quadrupole_coupling_size_MHz": 121, "highest_NQR_line_MHz": 20.1}, "Nb3": {"Vzz_1e21_V_per_m2": 11.3, "asymmetry": 0.54, "isotope": "93Nb", "quadrupole_coupling_size_MHz": 87.6, "highest_NQR_line_MHz": 14.2}, "Nb4": {"Vzz_1e21_V_per_m2": -10.4, "asymmetry": 0.52, "isotope": "93Nb", "quadrupole_coupling_size_MHz": 80.8, "highest_NQR_line_MHz": 13.2}, "O1": {"Vzz_1e21_V_per_m2": -0.4, "asymmetry": 0.53, "isotope": "17O", "quadrupole_coupling_size_MHz": 0.25, "highest_NQR_line_MHz": 0.072}, "O2": {"Vzz_1e21_V_per_m2": -2.41, "asymmetry": 0.55, "isotope": "17O", "quadrupole_coupling_size_MHz": 1.49, "highest_NQR_line_MHz": 0.425}, "O3": {"Vzz_1e21_V_per_m2": -4.74, "asymmetry": 0.38, "isotope": "17O", "quadrupole_coupling_size_MHz": 2.94, "highest_NQR_line_MHz": 0.858}, "O4": {"Vzz_1e21_V_per_m2": -0.7, "asymmetry": 0.33, "isotope": "17O", "quadrupole_coupling_size_MHz": 0.436, "highest_NQR_line_MHz": 0.128}, "O5": {"Vzz_1e21_V_per_m2": -2.12, "asymmetry": 0.96, "isotope": "17O", "quadrupole_coupling_size_MHz": 1.31, "highest_NQR_line_MHz": 0.349}, "O6": {"Vzz_1e21_V_per_m2": 1.62, "asymmetry": 0.06, "isotope": "17O", "quadrupole_coupling_size_MHz": 1.0, "highest_NQR_line_MHz": 0.301}, "O7": {"Vzz_1e21_V_per_m2": -2.87, "asymmetry": 0.76, "isotope": "17O", "quadrupole_coupling_size_MHz": 1.77, "highest_NQR_line_MHz": 0.488}, "O8": {"Vzz_1e21_V_per_m2": 3.25, "asymmetry": 0.41, "isotope": "17O", "quadrupole_coupling_size_MHz": 2.01, "highest_NQR_line_MHz": 0.585}, "O9": {"Vzz_1e21_V_per_m2": -2.37, "asymmetry": 0.28, "isotope": "17O", "quadrupole_coupling_size_MHz": 1.46, "highest_NQR_line_MHz": 0.433}, "F": {"Vzz_1e21_V_per_m2": 9.81, "asymmetry": 0.02}}}, "structure": {"cell": {"a": 3.891, "b": 10.347, "c": 14.726}, "sites": [["Na", "2a", 0, 0, 0], ["Nb", "2b", 0.5, 0, 0.1862], ["Nb", "2b", 0.5, 0, 0.4052], ["Nb", "4e", 0.5, 0.1794, 0.8471], ["Nb", "4e", 0.5, 0.1836, 0.593], ["O", "2a", 0, 0, 0.1822], ["O", "2b", 0.5, 0, 0.5417], ["O", "2b", 0.5, 0, 0.8917], ["O", "4d", 0, 0.1759, 0.5888], ["O", "4d", 0, 0.1767, 0.8647], ["O", "4e", 0.5, 0.1187, 0.2954], ["O", "4e", 0.5, 0.1325, 0.0906], ["O", "4e", 0.5, 0.1497, 0.7214], ["O", "4e", 0.5, 0.187, 0.4485], ["F", "2a", 0, 0, 0.4048]], "relaxed_in": "r²SCAN", "starting_structure": "a calculated one from the Materials Project"}, "ground_state": {"method": "r²SCAN", "program": "dft", "energy_above_hull_meV_per_atom": 54, "magnetic_order": "none"}, "notes_on_the_results": {"notes": ["Where the asymmetry is near 1, Vzz's sign and axis say little."]}, "run_times": {"this_property": ["r²SCAN single point with electric field gradients (23 atoms, 144 k-points): 12 s on 16 vCPUs (AMD EPYC)."]}}